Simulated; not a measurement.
{"formula": "CuWO4", "space_group": "P-1", "property": "altermagnetism and spin splitting", "method": {"name": "r²SCAN", "program": "dft", "known_error": "Its classing of a given order agreed with a second analysis for all 137 antiferromagnets in our tests, so it is as sure as the calculated order and structure."}, "notes": ["The values leave out spin–orbit coupling.", "The remaining notes are on the crystal's structure and ground state.", "r²SCAN can choose the wrong magnetic order, or give one to a crystal that really has none."], "caution": "The crystal's structure or ground state is in some doubt; see the notes after the results.", "values": {"is_altermagnet": false, "largest_spin_moment_within_a_sphere_μB": 0.68}, "measured": ["Measured: ordered moment 0.67 μB (triclinic cuproscheelite, for Cu)."], "structure": {"cell": {"a": 4.721, "b": 4.873, "c": 5.872, "alpha": 87.89, "beta": 82.12, "gamma": 87.03}, "sites": [["Cu", "2i", 0.0066, 0.2471, 0.3448], ["W", "2i", 0.4779, 0.2551, 0.8278], ["O", "2i", 0.2348, 0.9038, 0.3806], ["O", "2i", 0.249, 0.4298, 0.6492], ["O", "2i", 0.2836, 0.9482, 0.9104], ["O", "2i", 0.2852, 0.4295, 0.1202]], "relaxed_in": "r²SCAN", "starting_structure": "a measured one from the Crystallography Open Database"}, "ground_state": {"method": "r²SCAN", "program": "dft", "energy_above_hull_meV_per_atom": 4, "magnetic_order": "antiferromagnetic"}, "notes_on_the_results": {"notes": ["In the calculated order, spins are parallel out to 4.67 Å, and opposed in all of the Cu–Cu pairs at 4.72 Å and in none at 4.80 Å. The real crystal's pattern can be another.", "It isn't an altermagnet, since a translation takes one spin's atoms to the other's, which makes the two spins' bands the same at every k-point. None of the orders that were searched is one.", "The remaining notes are on the crystal's structure and ground state.", "Without a U, the gap in r²SCAN of a compound with moments on an open d shell can be several times too narrow."]}}